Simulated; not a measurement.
{"formula": "Co2MnGe", "space_group": "Fm-3m", "property": "relaxed structure and ground state", "method": {"name": "optB88-vdW", "program": "VASP 6.6.1", "in_general": "The crystal is relaxed with density functional theory in VASP, a plane-wave PAW code, using optB88-vdW, a nonlocal van der Waals functional, with spin. DFT starts from a learned potential's guess (PET-MAD or PET-OMat) where that lies near the starting structure, and from the starting structure too where the guess goes far. A few collinear magnetic orders are tried wherever a moment survives, and the relaxation keeps the starting symmetry unless such an order lowers it. All this is at 0 K, for perfectly ordered crystals, without zero-point energy, spin–orbit coupling or a Hubbard U. VASP gives the energies, forces and stresses, and our own optimiser moves the atoms and the cell, with the stress corrected for the finite cutoff.", "caveats": ["This functional's exchange is a GGA's, which makes a magnetic insulator's gap far too narrow, or closes it. In our test rev-vdW-DF2 gave NiCl₂ 1.0 eV, where HSE06 gave 4.2."]}, "notes": ["This functional's exchange is a GGA's, which makes a magnetic insulator's gap far too narrow, or closes it. In our test rev-vdW-DF2 gave NiCl₂ 1.0 eV, where HSE06 gave 4.2."], "structure": {"cell": {"a": 5.724}, "sites": [["Co", "8c", 0.25, 0.25, 0.25], ["Mn", "4a", 0, 0, 0], ["Ge", "4b", 0.5, 0.5, 0.5]], "relaxed_in": "optB88-vdW", "starting_structure": "a calculated one from the Materials Project", "before_relaxation": {"space_group": "Fm-3m", "cell": {"a": 5.686}, "sites": [["Co", "8c", 0.25, 0.25, 0.25], ["Mn", "4a", 0, 0, 0], ["Ge", "4b", 0.5, 0.5, 0.5]]}}, "values": {"volume_Å3_per_atom": 11.72, "density_g_per_cm3": 8.69, "formation_energy_eV_per_atom": -0.21, "band_gap_eV": 0.0, "magnetic_order": "ferromagnetic", "net_spin_moment_μB_per_formula_unit": 5.0, "largest_atomic_spin_moment_μB": 2.98}, "notes_on_the_results": {"notes": ["Relaxed Co₂MnGe: space group Fm-3m, 4 atoms in the primitive cell, 11.72 Å³ per atom, 8.69 g/cm³", "Neighbours: Co has 4 Mn at 2.48 Å, 4 Ge at 2.48 Å and 6 Co at 2.86 Å. Mn has 8 Co at 2.48 Å and 6 Ge at 2.86 Å. Ge has 8 Co at 2.48 Å and 6 Mn at 2.86 Å.", "Formation energy: −0.210 eV per atom, from ferromagnetic hcp Co (space group P6_3/mmc), antiferromagnetic γ-Mn (space group I4/mmm, not its usual form) and Ge (space group Fd-3m).", "Magnetism: ferromagnetic, with a net moment of 5.00 μB per formula unit (μ₀M = 1.243 T). The moments within atomic spheres, whose radii are about 0.4 of each atom's shortest bond and so grow with it, are Co 1.02, Mn 2.98, Ge −0.03 μB.", "This is the lowest state found from nine collinear starts. On the structure relaxed from parallel spins, rougher runs with fewer k-points give the states these energies in meV per Co or Mn atom, by the share of Mn–Mn pairs that are opposed: parallel, 0; half at 4.05 Å and 2/3 at 5.73 Å, +105; half at 4.05 Å and all at 5.73 Å, +129; 2/3 at 4.05 Å and none at 5.73 Å, +130. With each relaxed and with the full k-points, the best other state of this shape lies 128 meV per Co or Mn atom higher. One opposed order ends in a cell of another shape, which differs from this one by a strain of up to 14%, and lies 84 meV per Co or Mn atom above this state. That isn't a coupling of the spins, and isn't counted as one. An order that turns over less often, as with two layers up and two down, or unevenly, as with one spin in four, lies closer to parallel spins, at +105 meV per Co or Mn atom in the rougher runs, but isn't counted as the best other state. The list leaves out further states, from +144 up.", "Band gap (optB88-vdW): none, so it is a metal. The density of states at the Fermi level, averaged over about 0.1 eV, is 0.31 per eV per atom. Its spin polarisation is 98%, in favour of the majority spin. It is a half-metal: the minority spin has a gap of 0.52 eV, with the Fermi level 0.05 eV above the gap's lower edge."]}, "run_times": {"this_calculation": ["VASP, optB88-vdW single point, 12 runs: from 18 s (4 atoms, 8×8×8 k-mesh, light settings) to 5.4 min (8 atoms, 486 k-points, spin-polarised) on 16 vCPUs (AMD EPYC), summing to 26 min.", "VASP, optB88-vdW single point (16 atoms, 128 k-points, spin-polarised, light settings): 3.0 min on 32 vCPUs (AMD EPYC).", "The learned potential PET-OMat, finite-difference Hessian to precondition DFT's relaxation, 9 runs: from 10 s (4 atoms) to 15 s (8 atoms) on 4 vCPUs (AMD EPYC), summing to 1.8 min.", "VASP, optB88-vdW relaxation, 9 runs (spin-polarised): from 60 s (4 atoms, 432 k-points, 2 steps) to 20 min (8 atoms, 216 k-points, 11 steps) on 16 vCPUs (AMD EPYC), summing to 88 min.", "VASP, optB88-vdW single point with band energies (4 atoms, 13×13×13 k-mesh, bands at 107 k-points, spin-polarised): 1.9 min on 16 vCPUs (AMD EPYC).", "Together these used 33 vCPU-hours."]}}